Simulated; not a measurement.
{"formula": "LiPbPuBr6", "space_group": "P-31c", "property": "orbital make-up of the electronic states", "method": {"name": "r²SCAN+U (U = 1 eV on Pu), with Löwdin's projections of the states", "program": "dft", "known_error": "We haven't tested it with a U on an f shell, and without a U another choice of orbitals often changes a share by 10 to 60% of itself, and typically moves a centre by 0.1 eV, or by 0.3 for an early metal's d and 0.7 for a metal's p."}, "notes": ["The DFT code projects the states on free atoms' orbitals, made orthogonal by Löwdin's method, and our own script averages over energy, so counts and shares are approximate.", "A shell's centre is the mean energy of the middle 80% of its filled states, over all its element's atoms, and its marks are the means around their 10% and 90% points. Its count includes its share of the bonds, so a formally empty shell has one too.", "Energies are from the valence-band top, and states are counted down to −12 eV, or −17 for Pb 6s, Pb 6p, Pu 6d and Br 4p. A shell may have gaps between its marks, so its centre is a mean and needn't be a level. Weight in a distant band can pull a mark far out, and the centre too.", "The U lowers the filled states of the shell that it acts on and raises the empty ones, so these figures depend on its size.", "In reality the 5f states of Pu are much changed by spin–orbit coupling and by correlation, which are left out, so their figures are only a rough guide.", "The shares of the highest filled and the lowest empty state are means over any states that are degenerate with them. Those within 0.3 eV can differ, since a flatter band nearby can outweigh that state.", "The rest of the states lies in shells that aren't named, such as most elements' outer s, or in no orbital, as between the atoms. Most metals' empty p shells aren't projected on, so their neighbours' counts and shares take in part of that weight.", "The d shell of Pu is wide enough to take in part of the neighbours' states, so its weight in the filled states can be too high.", "These states are calculated without spin–orbit coupling, which would split Br 4p and Pb 6p.", "The remaining notes are on the crystal's structure and ground state.", "Without spin–orbit coupling, the gap in r²SCAN+U of a compound of Pb, Bi or Po can be far wider than the real one, as it is in PbTe and Bi₂Te₃.", "With spin–orbit coupling a gap in r²SCAN+U is usually too narrow, so it needn't be nearer the real one than the gap without.", "r²SCAN+U can choose the wrong magnetic order, or give one to a crystal that really has none."], "caution": "The crystal's structure or ground state is in some doubt; see the notes after the results.", "values": {"filled_shells": {"Pb 6s": {"electrons_per_atom": 2.0, "centre_eV": -6.94, "lower_mark_eV": -7.8, "upper_mark_eV": -1.3}, "Pb 6p": {"electrons_per_atom": 1.3, "centre_eV": null, "lower_mark_eV": null, "upper_mark_eV": -1.9}, "Pu 6d": {"electrons_per_atom": 1.8, "centre_eV": null, "lower_mark_eV": null, "upper_mark_eV": -1.6}, "Pu 5f": {"electrons_per_atom": 5.2, "centre_eV": -0.57, "lower_mark_eV": -1.9, "upper_mark_eV": 0.0}, "Br 4p": {"electrons_per_atom": 5.4, "centre_eV": -1.98, "lower_mark_eV": -3.2, "upper_mark_eV": -1.0}}, "shares_within_0.3_eV_of_the_valence_band_top_percent": {"Pu 5f": 86, "Br 4p": 13, "the rest": 1}, "shares_within_0.3_eV_of_the_conduction_band_bottom_percent": {"Pu 5f": 91, "Br 4p": 6, "Pb 6p": 1, "the rest": 1}, "shares_of_the_highest_filled_state_percent": {"Pu 5f": 90, "Br 4p": 9, "the rest": 1}, "shares_of_the_lowest_empty_state_percent": {"Pu 5f": 91, "Br 4p": 4, "Pb 6p": 3, "the rest": 2}, "other_spins_edge_below_the_valence_band_top_eV": 0.52, "other_spins_edge_above_the_conduction_band_bottom_eV": 1.51, "top_and_bottom_have_opposite_spins": false}, "structure": {"cell": {"a": 7.19, "c": 13.174}, "sites": [["Li", "2c", "1/3", "2/3", 0.25], ["Pb", "2b", 0, 0, 0], ["Pu", "2d", "2/3", "1/3", 0.25], ["Br", "12i", 0.0132, 0.3579, 0.1292]], "relaxed_in": "r²SCAN+U (U = 1 eV on Pu)", "starting_structure": "a calculated one from the Alexandria database"}, "ground_state": {"method": "r²SCAN+U", "program": "dft", "energy_above_hull_meV_per_atom": 19, "magnetic_order": "ferromagnetic", "kind_of_order_is_decided_in_this_method": false}, "notes_on_the_results": {"notes": ["Part of Pb 6p lies far down, among the s bands, which pull its lower mark down to −13.6 eV, and can pull its centre too, which comes out at −3.96 eV, so neither is given as a value.", "Part of Pu 6d lies far down, among the s bands, which pull its lower mark down to −14.2 eV, and can pull its centre too, which comes out at −4.69 eV, so neither is given as a value.", "The remaining notes are on the crystal's structure and ground state.", "The ground state's moments on plutonium are the spins alone, without the orbital moments that spin–orbit coupling brings. The real moments on plutonium, and their order, may be quite different, or they may vanish.", "The magnetic order is undecided, since the lowest states are too close to rank with confidence. The spins lie 7.2 Å or more apart and hardly couple, so they would be paramagnetic at all but the lowest temperatures.", "An order of the f orbitals strains the crystal by up to 0.5%, which is averaged out in the structure that is given.", "The electrons with a U may settle in several states, and this is the lowest that a search found in this cell."]}, "run_times": {"this_property": ["r²SCAN+U single point with density of states (18 atoms, 48 k-points, 405-point k-mesh for the density of states, spin-polarised): 2.4 min on 16 vCPUs (Intel Xeon)."]}}